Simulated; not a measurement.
{"formula": "Nd2CuO4", "space_group": "I4/mmm", "property": "altermagnetism and spin splitting", "method": {"name": "r²SCAN+U (U = 3 eV on Cu)", "program": "our DFT code", "known_error": "Its classing of a given order agreed with a second analysis for all 137 antiferromagnets in our tests, so it is as sure as the calculated order and structure."}, "notes": ["In the calculated order, spins are opposed in all of the Cu–Cu pairs at 3.96 Å and in none at 5.60 Å. The real crystal's pattern can be another.", "The class leaves out the moments of the 4f electrons that are held in the core, and so holds only while those have no order of their own.", "The remaining notes are on the crystal's structure and ground state.", "Nd is calculated as trivalent, with its 4f electrons held in the core, so their moment and levels are left out. Its PAW file is pslibrary's, regenerated with an added f projector that was set by agreement with VASP.", "In our tests on ten oxides and oxychlorides of divalent Cu, the gap in r²SCAN with a U missed measured ones by 0.4 eV on average, and was from 1.0 too narrow to 0.4 too wide.", "r²SCAN+U can choose the wrong magnetic order, or give one to a crystal that really has none."], "caution": "The crystal's structure or ground state is in some doubt; see the notes after the results.", "values": {"is_altermagnet_without_4f_moments": false, "largest_spin_moment_within_a_sphere_without_4f_moments_μB": 0.56}, "structure": {"cell": {"a": 3.957, "c": 12.244}, "sites": [["Nd", "4e", 0, 0, 0.351], ["Cu", "2a", 0, 0, 0], ["O", "4c", 0, 0.5, 0], ["O", "4d", 0, 0.5, 0.25]], "relaxed_in": "r²SCAN+U (U = 3 eV on Cu)", "starting_structure": "a measured one from the Crystallography Open Database"}, "ground_state": {"method": "r²SCAN+U", "program": "our DFT code", "energy_above_hull_meV_per_atom": 0, "magnetic_order_without_4f_moments": "antiferromagnetic"}, "notes_on_the_results": {"notes": ["It isn't an altermagnet, since a translation takes one spin's atoms to the other's, which makes the two spins' bands the same at every k-point. None of the orders that were searched is one.", "The remaining notes are on the crystal's structure and ground state.", "Learned potentials relaxed some other structures of this formula and put them higher, and DFT didn't calculate them, so one may still be lower."]}}